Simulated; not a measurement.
{"formula": "CsLaCuO3", "space_group": "C2/m", "property": "Bader charges", "method": {"name": "r²SCAN+U (U = 3 eV on Cu), with Bader's analysis of the density", "program": "our DFT code", "known_error": "In our tests on over 100 crystals, our DFT code's and VASP's mean charges of an element differed by 0.01 e in the median, and by about 0.3 e at most, in perchlorates, where our DFT code's match a calculation with all the electrons."}, "notes": ["Sites are numbered by element in the order of the structure's list, and are given only where an element's atoms differ by 0.05 e or more.", "A Bader charge is not an oxidation state: in a salt it's usually smaller, and in an alloy it also counts how the atoms share the space.", "Our own script averages the atoms' charges, and gives any maximum of the density on a bond between two like atoms of a non-metal or metalloid to those atoms.", "The remaining notes are on the crystal's structure and ground state.", "In our tests on ten oxides and oxychlorides of divalent Cu, the gap in r²SCAN with a U missed measured ones by 0.4 eV on average, and was from 1.0 too narrow to 0.4 too wide.", "r²SCAN+U can choose the wrong magnetic order, or give one to a crystal that really has none."], "structure": {"cell": {"a": 13.425, "b": 3.978, "c": 8.085, "beta": 104.41}, "sites": [["Cs", "4i", 0.1414, 0, 0.0635], ["La", "4i", 0.1493, 0, 0.576], ["Cu", "4i", 0.4891, 0, 0.6945], ["O", "4i", 0.0103, 0, 0.3172], ["O", "4i", 0.3376, 0, 0.6208], ["O", "4i", 0.3625, 0, 0.2481]], "relaxed_in": "r²SCAN+U (U = 3 eV on Cu)", "starting_structure": "a calculated one from the Alexandria database"}, "values": {"mean_charges_e": {"Cs": 0.81, "La": 2.09, "Cu": 0.98, "O": -1.29}, "charges_of_unlike_sites_e": {"O1": -1.24, "O2": -1.33, "O3": -1.31}, "mean_basin_volumes_Å3": {"Cs": 32.1, "La": 18.4, "Cu": 12.3, "O": 13.9}}, "ground_state": {"method": "r²SCAN+U", "program": "our DFT code", "energy_above_hull_meV_per_atom": 10, "magnetic_order": "antiferromagnetic"}, "run_times": {"this_property": ["Our DFT code, r²SCAN+U single point with Bader charges (24 atoms, 100 k-points, spin-polarised): 70 s on 16 vCPUs (Intel Xeon)."]}}